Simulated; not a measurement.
{"formula": "Pb5Zr4TiO15", "space_group": "Cm", "property": "Raman spectrum", "method": {"name": "harmonic modes at Γ, from force constants, Born charges and Raman tensors by perturbation theory in r²SCAN, with Placzek's formula for a powder's areas at 532 nm and 300 K, off resonance", "program": "The DFT code, with our own scripts for the modes, their symmetries and their areas", "known_error": "In our tests on 40 insulators, half of 110 measured Raman lines were met within 1.4%, and nine in ten within 7%; the line of largest area was the one that is measured strongest in 8 of 10 crystals (whose spectra we took from memory), and no efficiency was set against a measured one."}, "notes": ["Strongest means of largest area. Widths aren't calculated, and a narrow line may stand taller.", "Only a few kinds of bond are examined in naming a mode's motion, so it may also stretch others.", "The vibrations are calculated without spin–orbit coupling, which can shift them with such heavy atoms.", "Stability away from Γ wasn't calculated.", "The remaining notes are on the crystal's structure and ground state.", "In a wide-gap oxide of Ti, V, Nb, Ta, Mo or W, the gap in r²SCAN is typically 0 to 15% below the measured edge of absorption, by our tests.", "With spin–orbit coupling a gap in r²SCAN is usually too narrow, so it needn't be nearer the real one than the gap without."], "caution": "Some of these results are doubtful; see the notes after them.", "structure": {"cell": {"a": 5.959, "b": 5.865, "c": 20.567, "beta": 90.74}, "sites": [["Pb", "2a", 0, 0, 0], ["Pb", "2a", 0.0004, 0, 0.204], ["Pb", "2a", -0.0019, 0, 0.7963], ["Pb", "2a", -0.0017, 0, 0.408], ["Pb", "2a", 0.9945, 0, 0.5936], ["Zr", "2a", 0.4425, 0, 0.704], ["Zr", "2a", 0.4457, 0, 0.315], ["Zr", "2a", 0.4443, 0, 0.9077], ["Zr", "2a", 0.4455, 0, 0.1115], ["Ti", "2a", 0.468, 0, 0.5099], ["O", "2a", 0.3956, 0, 0.6049], ["O", "2a", 0.4003, 0, 0.0126], ["O", "2a", 0.4, 0, 0.421], ["O", "2a", 0.3993, 0, 0.8088], ["O", "2a", 0.402, 0, 0.2165], ["O", "4b", 0.1554, 0.2525, 0.5147], ["O", "4b", 0.1613, 0.2368, 0.7122], ["O", "4b", 0.1637, 0.2364, 0.1196], ["O", "4b", 0.1655, 0.2375, 0.3231], ["O", "4b", 0.1624, 0.2363, 0.9157]], "relaxed_in": "r²SCAN", "starting_structure": "a calculated one from the Materials Project"}, "values": {"lines_allowed_by_symmetry": 72, "strongest_line_cm-1": 153, "strongest_line_percent_of_area": 12, "strongest_line_efficiency_1e-9_per_cm_per_sr": 200, "total_efficiency_1e-9_per_cm_per_sr": 1600, "lines": [{"frequency_cm-1": 32, "symmetry": "A″", "area_percent_of_strongest": null, "kinetic_energy_and_motion": "Pb 85%"}, {"frequency_cm-1": 34, "symmetry": "A″", "area_percent_of_strongest": null, "kinetic_energy_and_motion": "Pb 86%"}, {"frequency_cm-1": 34, "symmetry": "A″", "area_percent_of_strongest": null, "kinetic_energy_and_motion": "Pb 85%"}, {"frequency_cm-1": 40, "symmetry": "A″", "area_percent_of_strongest": null, "kinetic_energy_and_motion": "Pb 93%"}, {"frequency_cm-1": 44, "symmetry": "A′", "area_percent_of_strongest": null, "kinetic_energy_and_motion": "Pb 69%, Zr 21%"}, {"frequency_cm-1": 45, "symmetry": "A′", "area_percent_of_strongest": null, "kinetic_energy_and_motion": "Pb 71%"}, {"frequency_cm-1": 67, "symmetry": "A′", "area_percent_of_strongest": "<1", "kinetic_energy_and_motion": "Pb 88%"}, {"frequency_cm-1": 68, "symmetry": "A′", "area_percent_of_strongest": "<1", "kinetic_energy_and_motion": "Pb 87%"}, {"frequency_cm-1": 69, "symmetry": "A′", "area_percent_of_strongest": "<1", "kinetic_energy_and_motion": "Pb 86%"}, {"frequency_cm-1": 70, "symmetry": "A′", "area_percent_of_strongest": 1, "kinetic_energy_and_motion": "Pb 90%"}, {"frequency_cm-1": 84, "symmetry": "A′", "area_percent_of_strongest": 59, "kinetic_energy_and_motion": "Pb 41%, O 38%, Zr 18%"}, {"frequency_cm-1": 86, "symmetry": "A′", "area_percent_of_strongest": 4, "kinetic_energy_and_motion": "Pb 82%"}, {"frequency_cm-1": 86, "symmetry": "A″", "area_percent_of_strongest": 43, "kinetic_energy_and_motion": "O 41%, Pb 36%, Zr 20%"}, {"frequency_cm-1": 92, "symmetry": "A′", "area_percent_of_strongest": 8, "kinetic_energy_and_motion": "Pb 80%"}, {"frequency_cm-1": 97, "symmetry": "A″", "area_percent_of_strongest": 5, "kinetic_energy_and_motion": "O 50%, Zr 32%"}, {"frequency_cm-1": 99, "symmetry": "A″", "area_percent_of_strongest": "<1", "kinetic_energy_and_motion": "Zr 42%, O 42%, Pb 16%"}, {"frequency_cm-1": 121, "symmetry": "A″", "area_percent_of_strongest": 2, "kinetic_energy_and_motion": "Zr 64%, O 28%"}, {"frequency_cm-1": 124, "symmetry": "A′", "area_percent_of_strongest": 1, "kinetic_energy_and_motion": "Zr 48%, Pb 27%, O 24%"}, {"frequency_cm-1": 126, "symmetry": "A′", "area_percent_of_strongest": 2, "kinetic_energy_and_motion": "Zr 49%, Pb 26%, O 24%"}, {"frequency_cm-1": 128, "symmetry": "A′", "area_percent_of_strongest": "<1", "kinetic_energy_and_motion": "Zr 55%, O 24%, Pb 21%"}, {"frequency_cm-1": 132, "symmetry": "A″", "area_percent_of_strongest": 15, "kinetic_energy_and_motion": "O 48%, Zr 33%, Ti 15%"}, {"frequency_cm-1": 141, "symmetry": "A′", "area_percent_of_strongest": 84, "kinetic_energy_and_motion": "Zr 43%, Pb 29%, O 20%"}, {"frequency_cm-1": 153, "symmetry": "A′", "area_percent_of_strongest": 100, "kinetic_energy_and_motion": "O 29%, Pb 26%, Ti 23%"}, {"frequency_cm-1": 173, "symmetry": "A′", "area_percent_of_strongest": 2, "kinetic_energy_and_motion": "Zr 58%, O 21%, Pb 17%"}, {"frequency_cm-1": 177, "symmetry": "A″", "area_percent_of_strongest": 2, "kinetic_energy_and_motion": "O 98%"}, {"frequency_cm-1": 180, "symmetry": "A′", "area_percent_of_strongest": "<1", "kinetic_energy_and_motion": "Zr 55%, O 20%"}, {"frequency_cm-1": 183, "symmetry": "A″", "area_percent_of_strongest": "<1", "kinetic_energy_and_motion": "O 88%"}, {"frequency_cm-1": 185, "symmetry": "A″", "area_percent_of_strongest": "<1", "kinetic_energy_and_motion": "O 89%"}, {"frequency_cm-1": 191, "symmetry": "A″", "area_percent_of_strongest": 2, "kinetic_energy_and_motion": "O 79%, Zr 18%"}, {"frequency_cm-1": 213, "symmetry": "A′", "area_percent_of_strongest": 2, "kinetic_energy_and_motion": "Zr 60%, O 35%"}, {"frequency_cm-1": 216, "symmetry": "A′", "area_percent_of_strongest": 17, "kinetic_energy_and_motion": "O 48%, Zr 48%"}, {"frequency_cm-1": 218, "symmetry": "A″", "area_percent_of_strongest": 10, "kinetic_energy_and_motion": "O 59%, Zr 39%"}, {"frequency_cm-1": 221, "symmetry": "A″", "area_percent_of_strongest": "<1", "kinetic_energy_and_motion": "O 73%, Zr 27%"}, {"frequency_cm-1": 227, "symmetry": "A″", "area_percent_of_strongest": 3, "kinetic_energy_and_motion": "O 81%, Zr 18%"}, {"frequency_cm-1": 235, "symmetry": "A″", "area_percent_of_strongest": 5, "kinetic_energy_and_motion": "O 93%"}, {"frequency_cm-1": 235, "symmetry": "A′", "area_percent_of_strongest": 13, "kinetic_energy_and_motion": "O 63%, Zr 19%, Ti 16%"}, {"frequency_cm-1": 242, "symmetry": "A″", "area_percent_of_strongest": 10, "kinetic_energy_and_motion": "O 90%"}, {"frequency_cm-1": 244, "symmetry": "A′", "area_percent_of_strongest": 4, "kinetic_energy_and_motion": "O 73%, Zr 26%"}, {"frequency_cm-1": 248, "symmetry": "A′", "area_percent_of_strongest": 6, "kinetic_energy_and_motion": "O 66%, Zr 33%"}, {"frequency_cm-1": 251, "symmetry": "A′", "area_percent_of_strongest": 27, "kinetic_energy_and_motion": "O 61%, Zr 29%"}, {"frequency_cm-1": 269, "symmetry": "A′", "area_percent_of_strongest": 44, "kinetic_energy_and_motion": "O 72%"}, {"frequency_cm-1": 272, "symmetry": "A″", "area_percent_of_strongest": 20, "kinetic_energy_and_motion": "O 91%"}, {"frequency_cm-1": 276, "symmetry": "A″", "area_percent_of_strongest": 16, "kinetic_energy_and_motion": "O 98%"}, {"frequency_cm-1": 287, "symmetry": "A″", "area_percent_of_strongest": 8, "kinetic_energy_and_motion": "O 96%"}, {"frequency_cm-1": 289, "symmetry": "A′", "area_percent_of_strongest": 22, "kinetic_energy_and_motion": "O 99%"}, {"frequency_cm-1": 292, "symmetry": "A″", "area_percent_of_strongest": 2, "kinetic_energy_and_motion": "O 98%"}, {"frequency_cm-1": 292, "symmetry": "A′", "area_percent_of_strongest": "<1", "kinetic_energy_and_motion": "O 98%"}, {"frequency_cm-1": 300, "symmetry": "A′", "area_percent_of_strongest": 3, "kinetic_energy_and_motion": "O 98%"}, {"frequency_cm-1": 312, "symmetry": "A′", "area_percent_of_strongest": 18, "kinetic_energy_and_motion": "O 91%"}, {"frequency_cm-1": 317, "symmetry": "A″", "area_percent_of_strongest": 6, "kinetic_energy_and_motion": "O 56%, Ti 44%"}, {"frequency_cm-1": 320, "symmetry": "A″", "area_percent_of_strongest": 16, "kinetic_energy_and_motion": "O 99%"}, {"frequency_cm-1": 322, "symmetry": "A′", "area_percent_of_strongest": 6, "kinetic_energy_and_motion": "O 99%"}, {"frequency_cm-1": 341, "symmetry": "A′", "area_percent_of_strongest": 22, "kinetic_energy_and_motion": "O 61%, Ti 38%"}, {"frequency_cm-1": 406, "symmetry": "A′", "area_percent_of_strongest": 3, "kinetic_energy_and_motion": "O 85%"}, {"frequency_cm-1": 413, "symmetry": "A′", "area_percent_of_strongest": 1, "kinetic_energy_and_motion": "O 84%"}, {"frequency_cm-1": 427, "symmetry": "A′", "area_percent_of_strongest": 1, "kinetic_energy_and_motion": "O 76%, Zr 23%"}, {"frequency_cm-1": 458, "symmetry": "A′", "area_percent_of_strongest": 8, "kinetic_energy_and_motion": "O 71%, Ti 22%"}, {"frequency_cm-1": 489, "symmetry": "A″", "area_percent_of_strongest": 1, "kinetic_energy_and_motion": "O 91%; stretches Ti–O"}, {"frequency_cm-1": 497, "symmetry": "A″", "area_percent_of_strongest": "<1", "kinetic_energy_and_motion": "O 95%"}, {"frequency_cm-1": 501, "symmetry": "A″", "area_percent_of_strongest": 1, "kinetic_energy_and_motion": "O 95%"}, {"frequency_cm-1": 503, "symmetry": "A″", "area_percent_of_strongest": "<1", "kinetic_energy_and_motion": "O 96%"}, {"frequency_cm-1": 507, "symmetry": "A″", "area_percent_of_strongest": 10, "kinetic_energy_and_motion": "O 96%"}, {"frequency_cm-1": 509, "symmetry": "A′", "area_percent_of_strongest": 18, "kinetic_energy_and_motion": "O 94%"}, {"frequency_cm-1": 543, "symmetry": "A′", "area_percent_of_strongest": 3, "kinetic_energy_and_motion": "O 96%"}, {"frequency_cm-1": 548, "symmetry": "A′", "area_percent_of_strongest": 4, "kinetic_energy_and_motion": "O 96%"}, {"frequency_cm-1": 551, "symmetry": "A′", "area_percent_of_strongest": 1, "kinetic_energy_and_motion": "O 97%"}, {"frequency_cm-1": 562, "symmetry": "A′", "area_percent_of_strongest": 47, "kinetic_energy_and_motion": "O 96%"}, {"frequency_cm-1": 595, "symmetry": "A′", "area_percent_of_strongest": 68, "kinetic_energy_and_motion": "O 90%; stretches Ti–O"}, {"frequency_cm-1": 688, "symmetry": "A′", "area_percent_of_strongest": 16, "kinetic_energy_and_motion": "O 91%"}, {"frequency_cm-1": 695, "symmetry": "A′", "area_percent_of_strongest": 4, "kinetic_energy_and_motion": "O 92%"}, {"frequency_cm-1": 706, "symmetry": "A′", "area_percent_of_strongest": 4, "kinetic_energy_and_motion": "O 96%"}, {"frequency_cm-1": 736, "symmetry": "A′", "area_percent_of_strongest": 18, "kinetic_energy_and_motion": "O 89%; stretches Ti–O"}], "optical_modes_by_where_symmetry_allows_them": {"Raman and infrared": "43A′ + 29A″"}, "mean_electronic_permittivity": 5.54}, "ground_state": {"method": "r²SCAN", "program": "dft", "energy_above_hull_meV_per_atom": 34, "magnetic_order": "none"}, "notes_on_the_results": {"notes": ["Its lines under 50 cm⁻¹ aren't counted among the strongest, in the shares or in the efficiencies. They lie close to the laser's own line, and their areas go nearly as the inverse square of an unsure frequency. As calculated, and in percent of the strongest line above 50 cm⁻¹, those areas are 4 at 32, under 1 at 34, under 1 at 34, 3 at 40, under 1 at 44 and under 1 at 45 cm⁻¹.", "The line at 141 cm⁻¹ is 84% as strong as the strongest, so a small error could make them change places.", "In the vibration at 153 cm⁻¹, with the largest move of an atom taken as 0.1 Å, the first-order changes of length include −0.02 to +0.03 Å for Zr–O (2.03 to 2.20 Å long, and changing most at 2.05) and −0.08 to 0.00 Å for Pb–O (2.40 to 2.80 Å long, and changing most at 2.40).", "For the three strongest lines above 50 cm⁻¹, the sites with at least 15% of the kinetic energy are: Ti (23%) and O6 (19%) in the A′ line at 153 cm⁻¹; Zr2 (26%) in the A′ line at 141 cm⁻¹; O6 (77%) in the A′ line at 595 cm⁻¹. An element's sites are numbered in the structure's order.", "Polar modes are given at their transverse frequencies, with only the Raman area that is scattered within about 15 cm⁻¹ of those. Their longitudinal and oblique waves scatter at other frequencies, up to 741 cm⁻¹, and are left out of the lines, the total and the shares."]}, "run_times": {"this_property": ["r²SCAN DFPT Γ-point phonons, permittivity and Born charges with their ground state (25 atoms, 32 k-points, further k-points of its own for the field's response): 6.8 min on 4 vCPUs (Intel Xeon 6975P-C).", "r²SCAN DFPT Raman tensors and χ⁽²⁾ with their ground state (25 atoms, 16 k-points, 72-point k-mesh for the density and further k-points of its own for the field's response): 5.0 min on 16 vCPUs (AMD EPYC).", "Together these used 1.8 vCPU-hours."]}}